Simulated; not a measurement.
{"film": "Ru", "face": "Ru(0001)", "precursor": "Ru(Me-amd)2(CO)2", "co_reactants": ["Zn(C2H5)2"], "abbreviations": {"HMe-amd": "N,N'-dimethylacetamidine, C4H10N2", "Me-amd": "N,N'-dimethylacetamidinate, C4H9N2"}, "about": "A calculated cycle of thermal atomic layer deposition (ALD), in growth on one face of the film itself, so it says nothing of nucleation on another material. Its values are calculated, and use a measurement only where they say so. The precursor and the process may never have been tried, and volatility wasn't calculated. * marks an adsorbed species, (g) a gas and (s) a solid. Formulas show which atoms are joined, and no multiple bonds.", "caveat": "In rev-vdW-DF2's tests of this slab with Cl, CO and an adatom, a finer k-mesh than the energies' moved an energy of adsorption by up to 0.01 eV (0.5%), a wider cell (where the site was the same) by 0.01 eV (0.6%), and more held layers by 0.07 eV (3.3%), where the percentages are of those energies' mean size.", "series": ["Thermal ALD on Ru(0001) with Zn(C2H5)2, in which the metal's precursor changes", "Thermal ALD on Ru(0001) from Ru(Me-amd)2(CO)2, in which the co-reactant changes", "Thermal ALD from Ru(Me-amd)2(CO)2 and Zn(C2H5)2, in which the film or its face changes"], "conditions": "Ru(Me-amd)2(CO)2 at 10 Pa for 2 s, then Zn(C2H5)2 at 100 Pa for 10 s, each followed by 5 s in vacuum.", "method": {"slab": "The slab was cut from the crystal at rev-vdW-DF2's lattice (a = 2.711, c = 4.276 Å), and is 6.4 Å thick, with its lowest 50% of atoms held.", "dft": "Plane-wave PAW DFT in our DFT code. Each adsorbed fragment and each step was calculated alone on a slab about 11 to 14 Å wide. Learned potentials proposed poses and paths, and rev-vdW-DF2 gave the structures and the adsorbates' harmonic vibrations. r²SCAN+rVV10, optB88-vdW and RPBE are single points on those. optB88-vdW is close kin to rev-vdW-DF2, so their agreement shows little. RPBE has no dispersion, and can leave a molecule unbound on those structures, which acts as a false barrier to its landing, so its kinetics means little for bulky precursors.", "network": "The steps were listed by rule: the loss of each ligand, the scissions of small fragments, chosen transfers of H and of ligands, and the ways to volatile products. A step outside that list may be faster. A metal complex or silane that any of our cycles doses is taken only in the pose in which it lands, even where a step makes it on the face. Some have a form that is lower by 0.2 to about 2 eV, so such a step can be far too slow. A larger ligand breaks down only by the one or two routes that a rough search with the learned potential PET-MAD found easiest, and takes H in one order. That choice matters: for one Ru precursor, adding other cycles' carbon fragments cut the growth 7 to 600 times, and the precursor's own deposition thousands of times. The co-reactant by itself runs on all this cycle's steps, which depend on the precursor's ligands, so its own deposit, and whether growth counts as self-limited, can differ greatly between cycles on one face.", "rates": "Harmonic transition-state theory, on the adsorbates' own modes less a saddle's lowest, with those under 50 cm⁻¹ raised to that, and ideal gases with their full entropy. There's no tunnelling, and equivalent paths count once. Diffusion and a molecule's landing in its adsorbed state are assumed to have no barrier. An atom joins or leaves a solid, with no barrier, as a bare adatom. On a flat face a lone one usually lies well above the solid, so the last ligand may leave more easily at a real step or island. A metal atom can also do so with one of the face's O, as at a kink, and in a further run with one halogen. Either can give etching, which may or may not be real. Where DFT's layers of a compound film's own elements, or of Al or Zn, gather into islands, atoms also pass straight between those and the solids, which can speed etching as well as growth, though a step's values are a lone adatom's. Other atoms first have to leave theirs.", "simulation": "Our own mean-field rate equations, with 15 sites a nm² and nothing fitted to measurements, ran from the clean face for up to 100 cycles. Residues can go on building up for thousands, so even a growth that isn't marked as still changing may later fall, or stop. By-products never return, one with a metal, Si or B but no C or H leaves no faster than its vapour pressure in that functional allows (where it isn't also a reactant, and the calculated solids and 100 Pa of O2 can make it up; RPBE's is often many powers of ten above the others', and can give false etching), and the face keeps its structure. In a cycle, residues stay on top and block the face, and a solid that their chemical potentials favour is only noted. The precursor was also run by itself, on the steps that all its cycles on this face share, and once more with its metal's carbides, nitrides, oxides and phosphides free to grow and one atomic layer of the film within reach. Any carbon of its own can also become graphite, with no barrier, in a third such run, and in no other. In those three its own O, and its N except on a nitride, are crowded as its other fragments are. No other solid has a surface of its own, so the model can miss the growth of an oxide that ends a real window. The cycles ended sooner only where they repeated exactly, or were very slow to integrate. Any others are marked as still changing if their deposit varied by over 5% plus 0.005 atoms a nm² in the last 30, unless they swing. A swing's mean can depend on the time steps. Bare foreign adatoms that are under 1e-20 a site name no solid, unless the face also holds islands of them, or bare carbon chains.", "crowding": "A fragment's binding weakens as in DFT's layers of it, or of one with the same two or more atoms other than H, and steeply beyond the densest, which a small cell can make too sharp for a large ligand. Any other, and NH3, is raised by the layer's spreading pressure times its van der Waals footprint, and if it's volatile by at most its binding. Any attraction in DFT's layers is left out, unless single atoms gather into islands. A gas with a calculated vapour pressure counts as volatile above 1e-4 Pa, a sharp switch that can itself start or stop the growth. Only this cycle's own layers lend their curves, so another cycle on this face may crowd the same fragment differently. A molecule that may lie on top of the layer takes almost no room, so one that evaporates slowly can pile up past a layer. A metal complex's saddle is raised as its reactants are, and any other by the mean of its two sides. There are no hydrogen bonds between unlike species, so NH3 and H2O are hindered too much. In 5678 of our rev-vdW-DF2 calculations of a fragment or a saddle in a layer of another, made after this rule was chosen, the mean rise was 0.52 eV, and 0.80 eV by this rule, whose mean error was 0.50 eV (77% of the rises' mean size). 40% of those layers were of O, CO, Cl or F, and 75% on pure metals. A full layer can jam, since a step's products need their whole size in it, which can give a false lack of growth. Growth can be very sensitive to those sizes: making one residue 7% smaller cut one cycle's a hundredfold, and giving fragments that differ only in H their own sizes, in place of one, moved some onsets by over 200 K, in several functionals alike. The model also assumes that H crowds only H, that bare metal atoms crowd only each other, that a co-reactant's own O, N, halogen, Si, B, Al or Zn species crowd only each other (but for O beside a halide or oxide precursor), and that all the rest crowd each other. In DFT's layers those groups do crowd each other. The assumption stands in for a real layer's defects and for reactions on top of it, so the groups' amounts can add up to more than a real face holds. One further run has a single group. Where a layer was calculated in two cells, and its lone fragment binds more strongly in the wider one than in the narrower, that gain counts as part of the crowding here, also for the fragments that take its curve, and so isn't in the printed steps."}, "checks_against_measurements": ["This model missed our pass mark against published processes (70% of each outcome right, and temperatures within 50 K, better than guessing their median and 75% in order). So did an earlier version, whose cases guided its changes. It ran at its own doses, on flat faces, and is fitted to no case, but wasn't built blind to any. Growth counted, self-limited or not, at any temperature that the paper tried, unless one foreign solid stayed favoured. The figures are rev-vdW-DF2's. Its new cases are too few for a pass. Of 6 processes that grew the metal, it grew it in 3, but all of those are just old cases with one more dose. In 6 that grew an oxide or a nitride, it grew no metal, but nothing else either. For 7 precursors, its temperatures of decomposition were a mean 219 K from the published ones (42% of the absolute temperature; +162 K with its sign), or 120 K (23%; +40 K) if their carbon can become graphite, against 85 K for guessing their median. Many of the published ones are only upper bounds, and one is disputed. On the old cases, which are no test of the changes, it grew the metal in 19 of the 24 that did (RPBE in 4, and rev-vdW-DF2 in 2 if every adsorbate crowds every other), and wrongly in 3 of the 11 that didn't. It was off by 78 K (16%; +58 K) in 18 lowest reported temperatures of growth, against 47 K for guessing, and by 267 K (50%; +255 K) in 8 of decomposition, or 126 K (24%; +37 K) with graphite, against 86 K. Temperatures outside 50 to 650 °C count as those ends, and without graphite 9 of the 15 precursors didn't decompose below 650 °C. Most of the processes that grew the metal burn the ligands of Ru, Rh or Ir, and none confirms the model's growth from a chloride, or of a silicide or an aluminide.", "Against the tabulated enthalpies of 26 whole reactions of 12 precursors (halides, carbonyls and RuO₄), for each molecule of precursor, the mean absolute error was 1.57 eV (47% of the mean size) in rev-vdW-DF2, 1.59 (47%) in r²SCAN+rVV10, 1.94 (57%) in optB88-vdW and 1.76 (52%) in RPBE. Every one was too far uphill in every method, so the methods' spread doesn't show this error. VASP repeated three of them in all but RPBE, and was a further 0.05 to 0.36 eV uphill (2% to 13% of the error). In rev-vdW-DF2, 93 differences between them of over 0.3 eV (5.1 on average) were 15% off, and 95% had the right sign. So rev-vdW-DF2 missed our pass mark (0.5 eV and 15%). For 3 that burn two precursors' ligands, the mean absolute error was 5.53 eV (8.9% of the mean size) in rev-vdW-DF2, 4.46 (7.1%) in r²SCAN+rVV10, 5.67 (9.1%) in optB88-vdW and 4.88 (7.8%) in RPBE. So rev-vdW-DF2 missed our pass mark (the same).", "Against 15 barriers of small molecules on Ru, Rh, Ir and NiAl, derived from measurements (three are those of functionals that match molecular beams, one of them RPBE), the mean absolute error was 0.41 eV (46% of the mean size) in rev-vdW-DF2, 0.50 (55%) in r²SCAN+rVV10, 0.35 (39%) in optB88-vdW and 0.16 (18%) in RPBE. On average rev-vdW-DF2 put the 7 from the gas 0.56 eV (77%) too low, the 5 splittings on the surface 0.29 eV (31%) too low and the 3 recombinations 0.28 eV (22%) too high. In rev-vdW-DF2, 29 differences between them of over 0.2 eV (0.87 on average) were 58% off, and 86% had the right sign. So rev-vdW-DF2 missed our pass mark (0.2 eV and 25%, with differences under 50% off and 85% right in sign). RPBE met it. Trends between faces are barely tested. No measured case had a halogen, a precursor or a large ligand, or was on Mo or a silicide.", "Against 9 binding energies of H, O and small molecules on Ru, Rh and Ir, derived from measurements, the mean absolute error was 0.33 eV (29% of the mean size) in rev-vdW-DF2, 0.49 (43%) in r²SCAN+rVV10, 0.33 (29%) in optB88-vdW and 0.29 (25%) in RPBE. In rev-vdW-DF2, all of them were too strong. RPBE's error is mostly that of NH₃ and two alkanes, which it binds too weakly or not at all. In rev-vdW-DF2, 7 differences between them of over 0.2 eV (0.61 on average) were 25% off, and 100% had the right sign. So rev-vdW-DF2 missed our pass mark (0.2 eV and 25%, with differences under 50% off and 85% right in sign). Trends between faces are barely tested. No measured case had a halogen, a precursor or a large ligand, or was on Mo or a compound."], "this_network": {"fragments": 88, "steps": {"with a saddle": 132, "with no saddle on their lowest proposed path": 4, "with an estimated top": 1, "dropped, since a fragment of theirs falls apart by itself": 2}, "layers": 19}, "how_steps_are_given": "Each functional's list is the reaction energy and the barrier (electronic, in eV), and log10 of the rate constant per second at 200, 300 and 400 °C. All are for the bare face, and count from reactants that lie apart, so crowding changes them. A rate is the constant times each reactant's coverage, and a landing's is for one site at its dose's pressure. The bonds and the prefactor are rev-vdW-DF2's, and the prefactor goes with the electronic barrier at 300 °C. The lists of fastest steps rank only scissions, chosen transfers and desorption, and not additions or most other reverse steps, which may be faster.", "cycle": {"simulation": "rev-vdW-DF2's at 400 °C", "outcome": "no growth of Ru, with solid C favoured", "route": "A closed route for one unit of film, which doesn't run at any useful rate. It's pieced together from the commonest steps in any of that simulation's cycles, with a preference for taking up a co-reactant and for ordinary by-products.", "net": {"reaction": "Ru(Me-amd)2(CO)2(g) + 4 Zn(C2H5)2(g) → Ru(s) + 4 Zn(g) + 10 C2H4(g) + 4 HCN(g) + 2 CO(g) + 7 H2(g)", "electronic energy, and free energy at 200, 300 and 400 °C with each gas at 1 bar, in eV": {"rev-vdW-DF2": [18.17, 1.78, -1.14, -4.05], "r²SCAN+rVV10": [21.54, 5.15, 2.23, -0.68], "optB88-vdW": [17.51, 1.13, -1.79, -4.71], "RPBE": [15.08, -1.31, -4.23, -7.14]}, "agreement": "The functionals disagree on the sign at 300 °C, where they differ by up to 6.46 eV, or 275% of its mean size.", "by_other_methods": {"about": "Enthalpy at 298 K, partly from measurement. The gases and the solid's free atoms are in each method, in Gaussians, with rev-vdW-DF2's vibrations. The atoms condense by their elements' measured enthalpies of sublimation (CRC Handbook, 2000), and a compound forms from its elements in rev-vdW-DF2. It has no spin–orbit coupling, whose lowering of a heavy atom would put deposition further downhill. No rate or simulation uses it. Against the tabulated enthalpies of 12 reductions of gaseous halides and oxides by H₂, the mean absolute error was 0.46 eV (20% of the mean size) in ωB97M-V, 0.55 (23%) in ωB97M(2) and 0.35 (15%) in CCSD(T). So ωB97M-V missed our pass mark (0.5 eV and 15%). On the 26 reactions by which the slabs' methods were checked, the mean absolute error was 0.72 eV (21% of the mean size) in ωB97M-V, 0.85 (25%) in ωB97M(2) and 0.32 (9.4%) in CCSD(T). On the 3 that burn ligands, the mean absolute error was 1.68 eV (2.7% of the mean size) in ωB97M-V, 1.68 (2.7%) in ωB97M(2) and 0.32 (2.1%) in CCSD(T) (on the 1 that gave a value). No scored case had Rh or Ir.", "enthalpy_at_25_°C_eV": {"CCSD(T)": 15.53, "ωB97M-V": 15.17, "ωB97M(2)": 16.06}}}, "doses": [{"dose": "Ru(Me-amd)2(CO)2", "sum": "Ru(Me-amd)2(CO)2(g) → Ru(s) + 4 HCN(g) + 2 CO(g) + 7 H2(g) + 2 C2*", "steps": [{"step": "Ru(Me-amd)2(CO)2(g) → Ru(Me-amd)2(CO)2*", "rev-vdW-DF2": [-4.72, 0.0, 3.6, 3.6, 3.6], "r²SCAN+rVV10": [-5.53, 0.0, 3.6, 3.6, 3.6], "optB88-vdW": [-4.61, 0.0, 3.6, 3.6, 3.6], "RPBE": [-0.78, 0.0, 0.0, -1.4, -2.3]}, {"step": "Ru(Me-amd)2(CO)2* → Ru(Me-amd)(CO)2* + Me-amd*", "note": "Its top is the highest of several saddles.", "rev-vdW-DF2": [-0.67, 0.33, 10.3, 10.9, 11.4], "r²SCAN+rVV10": [-0.61, 0.4, 9.6, 10.3, 10.9], "optB88-vdW": [-0.58, 0.22, 11.4, 11.9, 12.2], "RPBE": [-0.78, 0.0, 13.0, 13.1, 13.1], "bonds_at_the_saddle": "Ru–N 2.71 Å", "log10_prefactor": 13.8}, {"step": "Ru(Me-amd)(CO)2* → Ru(Me-amd)(CO)* + CO*", "rev-vdW-DF2": [0.04, 0.51, 7.8, 8.8, 9.5], "r²SCAN+rVV10": [0.01, 0.49, 8.0, 9.0, 9.6], "optB88-vdW": [-0.08, 0.45, 8.4, 9.3, 9.9], "RPBE": [-0.53, 0.31, 9.9, 10.5, 10.9], "bonds_at_the_saddle": "Ru–O 2.88 Å", "log10_prefactor": 13.2}, {"step": "Ru(Me-amd)(CO)* → Ru(CO)* + Me-amd*", "rev-vdW-DF2": [0.25, 0.49, 8.0, 8.9, 9.6], "r²SCAN+rVV10": [0.22, 0.5, 7.9, 8.8, 9.4], "optB88-vdW": [0.31, 0.5, 8.0, 8.9, 9.5], "RPBE": [0.23, 0.44, 8.6, 9.4, 9.9], "bonds_at_the_saddle": "Ru–N 3.60 Å", "log10_prefactor": 13.2}, {"step": "Me-amd* → CH3NC(CH3)NCH2* + H*", "times": "2", "rev-vdW-DF2": [-0.42, 0.44, 10.0, 10.6, 11.1], "r²SCAN+rVV10": [-0.42, 0.48, 9.7, 10.3, 10.8], "optB88-vdW": [-0.33, 0.54, 9.0, 9.8, 10.4], "RPBE": [-0.32, 0.51, 9.3, 10.0, 10.5], "bonds_at_the_saddle": "C–H 1.50 Å", "log10_prefactor": 14.5}, {"step": "CH3NC(CH3)NCH2* → CH3NC(CH3)NCH* + H*", "times": "2", "rev-vdW-DF2": [-0.17, 0.47, 9.4, 10.0, 10.5], "r²SCAN+rVV10": [-0.23, 0.43, 9.7, 10.3, 10.8], "optB88-vdW": [-0.07, 0.56, 8.4, 9.2, 9.8], "RPBE": [-0.11, 0.51, 8.9, 9.7, 10.2], "bonds_at_the_saddle": "C–H 1.53 Å", "log10_prefactor": 14.1}, {"step": "CH3NC(CH3)NCH* → CH3NC(CH3)NC* + H*", "times": "2", "rev-vdW-DF2": [-0.12, 0.59, 8.0, 8.8, 9.5], "r²SCAN+rVV10": [-0.23, 0.51, 8.7, 9.5, 10.0], "optB88-vdW": [-0.08, 0.63, 7.4, 8.4, 9.1], "RPBE": [-0.24, 0.55, 8.4, 9.2, 9.7], "bonds_at_the_saddle": "C–H 1.45 Å", "log10_prefactor": 14.0}, {"step": "CH3NC(CH3)NC* → CH2NC(CH3)NC* + H*", "times": "2", "rev-vdW-DF2": [-0.36, 0.4, 10.1, 10.6, 10.9], "r²SCAN+rVV10": [-0.37, 0.43, 9.8, 10.3, 10.7], "optB88-vdW": [-0.26, 0.5, 9.0, 9.7, 10.2], "RPBE": [-0.19, 0.55, 8.5, 9.3, 9.8], "bonds_at_the_saddle": "C–H 1.55 Å", "log10_prefactor": 14.1}, {"step": "CH2NC(CH3)NC* → CHNC(CH3)NC* + H*", "times": "2", "rev-vdW-DF2": [-0.36, 0.27, 11.5, 11.8, 12.0], "r²SCAN+rVV10": [-0.37, 0.27, 11.5, 11.8, 12.0], "optB88-vdW": [-0.26, 0.36, 10.5, 10.9, 11.3], "RPBE": [-0.25, 0.36, 10.5, 11.0, 11.3], "bonds_at_the_saddle": "C–H 1.59 Å", "log10_prefactor": 14.1}, {"step": "CHNC(CH3)NC* → CNC(CH3)NC* + H*", "times": "2", "rev-vdW-DF2": [-0.25, 0.38, 10.2, 10.7, 11.0], "r²SCAN+rVV10": [-0.33, 0.17, 12.4, 12.5, 12.6], "optB88-vdW": [-0.22, 0.47, 9.2, 9.8, 10.3], "RPBE": [-0.37, 0.57, 8.1, 8.9, 9.6], "bonds_at_the_saddle": "C–H 1.50 Å", "log10_prefactor": 14.0}, {"step": "CNC(CH3)NC* → CNC(CH2)NC* + H*", "times": "2", "rev-vdW-DF2": [0.04, 0.83, 4.1, 5.4, 6.3], "r²SCAN+rVV10": [-0.16, 0.68, 5.8, 6.7, 7.5], "optB88-vdW": [0.24, 1.04, 2.0, 3.6, 4.8], "RPBE": [0.69, 1.44, -2.3, 0.1, 1.8], "bonds_at_the_saddle": "C–H 1.53 Å", "log10_prefactor": 12.7}, {"step": "CNC(CH2)NC* → CH2CNC* + CN*", "times": "2", "rev-vdW-DF2": [0.17, 1.08, 2.7, 4.6, 6.0], "r²SCAN+rVV10": [0.11, 1.14, 2.1, 4.1, 5.6], "optB88-vdW": [0.14, 1.07, 2.8, 4.7, 6.1], "RPBE": [0.07, 1.06, 2.9, 4.8, 6.2], "bonds_at_the_saddle": "N–C 2.01 Å", "log10_prefactor": 14.1}, {"step": "CH2CNC* → CH2C* + CN*", "times": "2", "rev-vdW-DF2": [-0.73, 0.45, 9.0, 9.8, 10.4], "r²SCAN+rVV10": [-0.88, 0.46, 8.9, 9.7, 10.3], "optB88-vdW": [-0.78, 0.44, 9.1, 9.9, 10.4], "RPBE": [-0.82, 0.43, 9.2, 10.0, 10.5], "bonds_at_the_saddle": "N–C 1.83 Å", "log10_prefactor": 13.8}, {"step": "Ru(CO)* → Ru* + CO*", "rev-vdW-DF2": [-0.19, 0.27, 10.0, 10.5, 10.9], "r²SCAN+rVV10": [-0.21, 0.27, 9.9, 10.5, 10.8], "optB88-vdW": [-0.22, 0.26, 10.1, 10.5, 10.9], "RPBE": [-0.22, 0.31, 9.6, 10.2, 10.6], "bonds_at_the_saddle": "Ru–C 2.84 Å", "log10_prefactor": 12.9}, {"step": "CH2C* → CHC* + H*", "times": "2", "rev-vdW-DF2": [-0.1, 0.81, 6.2, 7.5, 8.4], "r²SCAN+rVV10": [-0.18, 0.77, 6.6, 7.8, 8.7], "optB88-vdW": [0.03, 0.94, 4.8, 6.3, 7.4], "RPBE": [0.05, 0.93, 4.9, 6.4, 7.4], "bonds_at_the_saddle": "C–H 1.48 Å", "log10_prefactor": 14.6}, {"step": "CHC* → C2* + H*", "times": "2", "rev-vdW-DF2": [0.48, 1.31, 0.7, 2.9, 4.5], "r²SCAN+rVV10": [0.42, 1.31, 0.7, 2.9, 4.5], "optB88-vdW": [0.52, 1.35, 0.3, 2.6, 4.2], "RPBE": [0.55, 1.37, 0.0, 2.4, 4.0], "bonds_at_the_saddle": "C–H 1.60 Å", "log10_prefactor": 14.4}, {"step": "CN* + H* → HCN*", "times": "4", "rev-vdW-DF2": [0.1, 0.85, 4.3, 5.9, 7.0], "r²SCAN+rVV10": [0.2, 0.9, 3.7, 5.4, 6.6], "optB88-vdW": [0.11, 0.86, 4.2, 5.8, 6.9], "RPBE": [0.16, 0.84, 4.4, 6.0, 7.1], "bonds_at_the_saddle": "C–H 1.47 Å", "log10_prefactor": 13.4}, {"step": "HCN* → HCN(g)", "times": "4", "rev-vdW-DF2": [2.05, 2.05, -4.6, -0.9, 1.7], "r²SCAN+rVV10": [2.3, 2.3, -7.3, -3.1, -0.2], "optB88-vdW": [1.86, 1.86, -2.7, 0.7, 3.1], "RPBE": [1.21, 1.21, 4.3, 6.4, 8.0], "log10_prefactor": 17.1}, {"step": "CO* → CO(g)", "times": "2", "rev-vdW-DF2": [2.03, 2.03, -5.3, -1.7, 0.8], "r²SCAN+rVV10": [2.22, 2.22, -7.3, -3.4, -0.6], "optB88-vdW": [1.99, 1.99, -4.8, -1.3, 1.1], "RPBE": [1.65, 1.65, -1.2, 1.7, 3.7], "log10_prefactor": 16.2}, {"step": "2 H* → H2*", "times": "7", "rev-vdW-DF2": [0.71, 0.75, 5.9, 7.5, 8.5], "r²SCAN+rVV10": [0.77, 0.79, 5.4, 7.0, 8.2], "optB88-vdW": [0.67, 0.72, 6.4, 7.9, 8.9], "RPBE": [0.66, 0.7, 6.5, 7.9, 9.0], "bonds_at_the_saddle": "H–H 1.18 Å", "log10_prefactor": 14.1}, {"step": "H2* → H2(g)", "times": "7", "rev-vdW-DF2": [0.52, 0.52, 9.1, 9.9, 10.5], "r²SCAN+rVV10": [0.69, 0.69, 7.3, 8.5, 9.3], "optB88-vdW": [0.44, 0.44, 9.9, 10.6, 11.1], "RPBE": [0.28, 0.28, 11.6, 12.0, 12.3], "log10_prefactor": 14.5}, {"step": "Ru* → Ru(s)", "reaction_energy_eV": {"rev-vdW-DF2": -1.34, "r²SCAN+rVV10": -1.37, "optB88-vdW": -1.26, "RPBE": -1.24}}]}, {"dose": "Zn(C2H5)2", "sum": "4 Zn(C2H5)2(g) + 2 C2* → 4 Zn(g) + 10 C2H4(g)", "steps": [{"step": "Zn(C2H5)2(g) → Zn(C2H5)* + C2H5*", "times": "4", "note": "No minimum was found for Zn(C2H5)2*, whose pieces stand for it.", "rev-vdW-DF2": [-2.38, 0.0, 4.9, 4.8, 4.8], "r²SCAN+rVV10": [-2.72, 0.0, 4.9, 4.8, 4.8], "optB88-vdW": [-2.3, 0.0, 4.9, 4.8, 4.8], "RPBE": [-1.11, 0.0, 4.9, 4.8, 4.8]}, {"step": "Zn(C2H5)* → Zn* + C2H5*", "times": "4", "rev-vdW-DF2": [-0.43, 0.35, 8.6, 9.2, 9.6], "r²SCAN+rVV10": [-0.46, 0.25, 9.7, 10.1, 10.3], "optB88-vdW": [-0.29, 0.39, 8.1, 8.8, 9.3], "RPBE": [0.16, 0.75, 4.4, 5.7, 6.6], "bonds_at_the_saddle": "Zn–C 2.08 Å", "log10_prefactor": 12.3}, {"step": "C2H5* → C2H4* + H*", "times": "8", "rev-vdW-DF2": [-0.46, 0.22, 11.5, 11.7, 11.9], "r²SCAN+rVV10": [-0.55, 0.18, 12.0, 12.1, 12.2], "optB88-vdW": [-0.34, 0.33, 10.4, 10.8, 11.1], "RPBE": [-0.21, 0.41, 9.6, 10.1, 10.5], "bonds_at_the_saddle": "C–H 1.49 Å", "log10_prefactor": 13.7}, {"step": "C2* + H* → CHC*", "times": "2", "rev-vdW-DF2": [-0.48, 0.82, 4.7, 6.3, 7.4], "r²SCAN+rVV10": [-0.42, 0.89, 4.1, 5.7, 6.9], "optB88-vdW": [-0.52, 0.83, 4.7, 6.3, 7.3], "RPBE": [-0.55, 0.82, 4.8, 6.3, 7.4], "bonds_at_the_saddle": "C–H 1.60 Å", "log10_prefactor": 13.5}, {"step": "CHC* + H* → CH2C*", "times": "2", "rev-vdW-DF2": [0.1, 0.9, 3.8, 5.4, 6.6], "r²SCAN+rVV10": [0.18, 0.94, 3.3, 5.1, 6.3], "optB88-vdW": [-0.03, 0.91, 3.7, 5.4, 6.6], "RPBE": [-0.05, 0.89, 3.9, 5.6, 6.8], "bonds_at_the_saddle": "C–H 1.48 Å", "log10_prefactor": 13.4}, {"step": "CH2C* + H* → CH2CH*", "times": "2", "rev-vdW-DF2": [0.52, 0.62, 6.5, 7.7, 8.5], "r²SCAN+rVV10": [0.57, 0.66, 6.1, 7.3, 8.2], "optB88-vdW": [0.5, 0.62, 6.5, 7.7, 8.5], "RPBE": [0.49, 0.6, 6.7, 7.8, 8.6], "bonds_at_the_saddle": "C–H 1.52 Å", "log10_prefactor": 13.1}, {"step": "CH2CH* + H* → C2H4*", "times": "2", "rev-vdW-DF2": [0.31, 0.59, 6.7, 7.9, 8.7], "r²SCAN+rVV10": [0.35, 0.62, 6.4, 7.6, 8.4], "optB88-vdW": [0.27, 0.59, 6.7, 7.9, 8.7], "RPBE": [0.28, 0.58, 6.8, 8.0, 8.7], "bonds_at_the_saddle": "C–H 1.57 Å", "log10_prefactor": 13.1}, {"step": "C2H4* → C2H4(g)", "times": "10", "rev-vdW-DF2": [1.45, 1.45, 1.4, 4.1, 6.0], "r²SCAN+rVV10": [1.72, 1.72, -1.5, 1.7, 3.9], "optB88-vdW": [1.28, 1.28, 3.3, 5.6, 7.3], "RPBE": [0.53, 0.53, 11.2, 12.2, 12.9], "log10_prefactor": 16.9}, {"step": "Zn* → Zn(g)", "times": "4", "rev-vdW-DF2": [1.64, 1.64, -3.3, -0.3, 1.8], "r²SCAN+rVV10": [2.07, 2.07, -7.8, -4.1, -1.4], "optB88-vdW": [1.59, 1.59, -2.7, 0.2, 2.2], "RPBE": [1.18, 1.18, 1.7, 3.8, 5.2], "log10_prefactor": 14.1}]}]}, "competing_reactions": {"fastest_steps_of_each_reactant_and_ligand": {"Ru(Me-amd)2(CO)2*": [{"step": "Ru(Me-amd)2(CO)2* → Ru(Me-amd)(CO)2* + Me-amd*", "values": "as above"}, {"step": "Ru(Me-amd)2(CO)2* → Ru(Me-amd)2(CO)* + CO*", "rev-vdW-DF2": [-0.34, 0.25, 10.2, 10.6, 10.9], "r²SCAN+rVV10": [-0.25, 0.33, 9.3, 9.9, 10.3], "optB88-vdW": [-0.28, 0.25, 10.2, 10.6, 10.9], "RPBE": [-0.29, 0.36, 9.1, 9.7, 10.1], "bonds_at_the_saddle": "Ru–C 2.19 Å", "log10_prefactor": 12.8}, {"step": "Ru(Me-amd)2(CO)2* → Ru(CH3NC(CH3)NCH2)(Me-amd)(CO)2* + H*", "rev-vdW-DF2": [-0.48, 0.41, 9.9, 10.5, 10.9], "r²SCAN+rVV10": [-0.49, 0.45, 9.4, 10.1, 10.6], "optB88-vdW": [-0.4, 0.49, 9.0, 9.7, 10.3], "RPBE": [-0.42, 0.46, 9.3, 10.0, 10.5], "bonds_at_the_saddle": "C–H 1.45 Å", "log10_prefactor": 14.1}, {"step": "Ru(Me-amd)2(CO)2* → Ru(Me-amd)2(CO)2(g)", "rev-vdW-DF2": [4.72, 4.72, -25.3, -16.6, -10.4], "r²SCAN+rVV10": [5.53, 5.53, -33.9, -23.7, -16.5], "optB88-vdW": [4.61, 4.61, -24.2, -15.6, -9.6], "RPBE": [0.78, 0.78, 13.0, 13.1, 13.1], "log10_prefactor": 24.9}], "Me-amd*": [{"step": "Me-amd* → CH3NC(CH3)NCH2* + H*", "values": "as above"}], "CO*": [{"step": "CO* → CO(g)", "values": "as above"}, {"step": "CO* → C* + O*", "rev-vdW-DF2": [-0.25, 2.03, -8.7, -5.1, -2.5], "r²SCAN+rVV10": [-0.44, 2.07, -9.1, -5.4, -2.8], "optB88-vdW": [-0.18, 2.13, -9.8, -5.9, -3.2], "RPBE": [0.21, 2.42, -12.9, -8.5, -5.4], "bonds_at_the_saddle": "C–O 1.77 Å", "log10_prefactor": 12.8}], "C2H5*": [{"step": "C2H5* → CH3CH* + H*", "rev-vdW-DF2": [-0.45, 0.23, 11.6, 11.9, 12.1], "r²SCAN+rVV10": [-0.49, 0.23, 11.7, 11.9, 12.1], "optB88-vdW": [-0.38, 0.29, 11.0, 11.4, 11.6], "RPBE": [-0.38, 0.28, 11.1, 11.5, 11.7], "bonds_at_the_saddle": "C–H 1.54 Å", "log10_prefactor": 13.9}, {"step": "C2H5* → C2H4* + H*", "values": "as above"}, {"step": "C2H5* → CH2* + CH3*", "rev-vdW-DF2": [-0.36, 0.95, 4.2, 5.9, 7.0], "r²SCAN+rVV10": [-0.47, 0.98, 3.9, 5.6, 6.8], "optB88-vdW": [-0.24, 0.99, 3.8, 5.5, 6.7], "RPBE": [-0.11, 1.09, 2.8, 4.6, 6.0], "bonds_at_the_saddle": "C–C 2.01 Å", "log10_prefactor": 14.2}]}, "the_precursor_alone": {"about": "One dose and purge of the precursor on the clean face at 400 °C, in rev-vdW-DF2's simulation.", "gases_given_off_less_taken_up_per_nm2": {"H2(g)": 21, "HCN(g)": 12, "CO(g)": 6.1, "Ru(Me-amd)2(CO)2(g)": -3.0, "C2H2(g)": 0.016}, "left_on_each_nm2": {"C2*": 5.8, "C*": 0.15, "CHC*": 0.15, "CH*": 0.098}, "one_of_its_routes": "Ru(Me-amd)2(CO)2(g) → Ru(s) + 4 HCN(g) + 2 CO(g) + 7 H2(g) + 2 C2*", "steps": [{"step": "Ru(Me-amd)2(CO)2(g) → Ru(Me-amd)2(CO)2*", "values": "as above"}, {"step": "Ru(Me-amd)2(CO)2* → Ru(Me-amd)(CO)2* + Me-amd*", "values": "as above"}, {"step": "Ru(Me-amd)(CO)2* → Ru(Me-amd)(CO)* + CO*", "values": "as above"}, {"step": "Ru(Me-amd)(CO)* → Ru(CO)* + Me-amd*", "values": "as above"}, {"step": "Me-amd* → CH3NC(CH3)NCH2* + H*", "times": "2", "values": "as above"}, {"step": "CH3NC(CH3)NCH2* → CH3NC(CH3)NCH* + H*", "times": "2", "values": "as above"}, {"step": "CH3NC(CH3)NCH* → CH3NC(CH3)NC* + H*", "times": "2", "values": "as above"}, {"step": "CH3NC(CH3)NC* → CH2NC(CH3)NC* + H*", "times": "2", "values": "as above"}, {"step": "CH2NC(CH3)NC* → CHNC(CH3)NC* + H*", "times": "2", "values": "as above"}, {"step": "CHNC(CH3)NC* → CNC(CH3)NC* + H*", "times": "2", "values": "as above"}, {"step": "CNC(CH3)NC* → CNC(CH2)NC* + H*", "times": "2", "values": "as above"}, {"step": "CNC(CH2)NC* → CH2CNC* + CN*", "times": "2", "values": "as above"}, {"step": "CH2CNC* → CH2C* + CN*", "times": "2", "values": "as above"}, {"step": "Ru(CO)* → Ru* + CO*", "values": "as above"}, {"step": "CH2C* → CHC* + H*", "times": "2", "values": "as above"}, {"step": "CHC* → C2* + H*", "times": "2", "values": "as above"}, {"step": "CN* + H* → HCN*", "times": "4", "values": "as above"}, {"step": "HCN* → HCN(g)", "times": "4", "values": "as above"}, {"step": "CO* → CO(g)", "times": "2", "values": "as above"}, {"step": "2 H* → H2*, with no saddle by assumption", "times": "7", "note": "Many starts of H2* fell apart as they relaxed on the learned potential PET-MAD, so the simulation lets it split and rejoin with no saddle, beside any path that has one. DFT didn't test that.", "reaction_energy_eV": {"rev-vdW-DF2": 0.71, "r²SCAN+rVV10": 0.77, "optB88-vdW": 0.67, "RPBE": 0.66}}, {"step": "H2* → H2(g)", "times": "7", "values": "as above"}, {"step": "Ru* → Ru(s)", "values": "as above"}]}, "by_thermodynamics": {"about": "Each reactant's most favourable overall reaction by itself or with the film, whatever its rate, among the calculated solids and this network's gases, by rev-vdW-DF2's free energy at 300 °C.", "Ru(Me-amd)2(CO)2": {"reaction": "Ru(Me-amd)2(CO)2(g) → Ru(s) + 9/2 C(s) + CO2(g) + 2 N2(g) + 9/2 CH4(g)", "electronic energy, and free energy at 200, 300 and 400 °C with each gas at 1 bar, in eV": {"rev-vdW-DF2": [-3.36, -7.7, -8.5, -9.28], "r²SCAN+rVV10": [-3.4, -7.74, -8.54, -9.33], "optB88-vdW": [-3.38, -7.72, -8.52, -9.3], "RPBE": [-4.24, -8.58, -9.38, -10.17]}, "agreement": "The functionals agree on the sign at 300 °C, where they differ by up to 0.88 eV, or 10% of its mean size."}, "Zn(C2H5)2": {"reaction": "1/3 Ru(s) + Zn(C2H5)2(g) → 1/3 RuZn3(s) + 3/2 C(s) + 5/2 CH4(g)", "electronic energy, and free energy at 200, 300 and 400 °C with each gas at 1 bar, in eV": {"rev-vdW-DF2": [-2.44, -3.19, -3.33, -3.46], "r²SCAN+rVV10": [-2.72, -3.47, -3.61, -3.74], "optB88-vdW": [-2.44, -3.19, -3.33, -3.46], "RPBE": [-2.0, -2.76, -2.9, -3.03]}, "agreement": "The functionals agree on the sign at 300 °C, where they differ by up to 0.71 eV, or 22% of its mean size."}}, "decomposition_in_the_gas": {"method": "Single points in Gaussian bases in our DFT code, on PBE0-D3(BJ) structures, for the single steps that a search with the learned potential OrbMol-v2 found likeliest. Saddles have transition-state theory's rates, and bonds that break without one a ceiling, from rejoining at every collision. The rates are for 10 Pa of the vapour in 100 Pa of N2, and are forward ones alone, so less is lost where the products rejoin. Surfaces, chains and routes of several steps aren't counted, and can be far faster. Against 5 measured rates of silanes' and aluminium alkyls' eliminations at high pressure, the rates were off by a mean factor of 18.1 in ωB97M-V, 19.8 in PBE0-D3(BJ) and 86.0 in r²SCAN-D4. As free-energy barriers, in ωB97M-V, 8 differences between them of over 0.2 eV (0.68 on average) were 29% off, and 100% had the right sign. So ωB97M-V missed our pass mark (tenfold, with differences under 50% off and 85% right in sign). No transition metal's rate was checked, nor the slowing at low pressure. These rates aren't in the simulation.", "Ru(Me-amd)2(CO)2": {"fastest_at_400_°C": "Ru(Me-amd)2(CO)2 → Ru(Me-amd)2(CO) + CO", "log10 of a ceiling on the calculated channels' forward rate per second at 200, 300 and 400 °C": {"ωB97M-V": [0.5, 3.6, 5.7], "PBE0-D3(BJ)": [-1.7, 1.6, 4.0], "r²SCAN-D4": [-1.7, 2.1, 3.8], "ωB97M(2)": [-1.5, 2.0, 4.4], "CCSD(T)": [-0.5, 2.7, 5.0]}}, "Zn(C2H5)2": {"fastest_at_400_°C": "Zn(C2H5)2 → Zn(C2H5) + C2H5", "doubts": ["The total lacks Zn(C2H5)2 → Zn(CH3CH) + C2H6, which has no rate but may be faster."], "log10 of a ceiling on the calculated channels' forward rate per second at 200, 300 and 400 °C": {"ωB97M-V": [-8.5, -4.7, -1.7], "PBE0-D3(BJ)": [-8.0, -4.0, -0.7], "r²SCAN-D4": [-6.4, -2.9, 0.0], "ωB97M(2)": [-8.7, -5.0, -2.1], "CCSD(T)": [-8.4, -4.7, -2.1]}}}}, "simulated_growth": {"about": "Simulated every 25 °C. Growth is the metal's atoms a nm² in the last cycle, and counts from 0.15. It's unlimited, as in chemical vapour deposition, if it's over 30 or if a dose of the precursor by itself still deposits over a quarter as much after 200 to 1,900 s of it, on the shared steps, which lack any traps or routes that this cycle's add. That deposit may then still be changing, by tenfold or more. What one reactant deposits otherwise is named at about that share, and etching is a net loss of the metal. Such rates assume an endless supply of gas. Self-limited growth needn't be saturated, since the cycle may clear the residues that stop a reactant by itself. A window is where growth is self-limited, the metal's share of the deposit is within 9 at.% of the film's, the precursor doesn't go on depositing with its residues, and no foreign solid is named. One is named only if it's favoured at the end of every dose (in unlimited growth, of the precursor's), among the elements and the incomplete set of compounds, nearly all binary, that were calculated. The face also has to hold over one atom a nm² of each of its foreign elements, even if only in whole ligands, so a solid may be favoured within a window too. Of several, the one that gains most for each of its atoms is named, though another may be more stable. All four functionals put every checked deposition from a halide, a carbonyl or RuO4 too far uphill, by about half of its enthalpy's mean size, so a lack of growth, or etching, may be false even where they agree.", "doubt": "As the precursor lands, a ligand already lets go of much of its hold on the metal, so its binding includes that, and its first barriers aren't those of the whole molecule. Whether a search finds such a form is partly chance, and can make similar precursors' binding differ by over 2 eV. The precursor's carbon has no sink in the model's main runs, so any that stays shuts the face, and limits the growth by assumption. A lack of deposition by the precursor alone, or a window's upper end, is therefore no sign that it's stable. In the other limit, if its carbon can also become graphite with no barrier, which may be too easy, the precursor alone first goes on depositing at 175 °C in rev-vdW-DF2. Only bare C atoms and chains become graphite, so any other fragments can jam the face, and delay that by over 100 K. In r²SCAN+rVV10 the equations couldn't be integrated at some temperatures up to 400 °C, which count as giving no growth. Zn leaves as fast as its vapour pressure in the model allows at 50 °C in rev-vdW-DF2; 200 to 275 and 325 to 650 °C in r²SCAN+rVV10; 50 °C in optB88-vdW. That rate is an upper bound, and the pressure can be several powers of ten off, so any etching, onset or end of growth there is unsure.", "rev-vdW-DF2": {"outcomes": {"50 °C": "the cycles deposit an excess of the co-reactant's metal, with solid C favoured; the co-reactant by itself, from the clean face, goes on depositing its own metal", "75 to 650 °C": "no growth of Ru, with solid C favoured"}, "°C": [100, 150, 200, 250, 300, 350, 400], "Ru in a cycle": [0, 0, 0, 0, 0, 0, 0], "Ru from the precursor alone, with no sink for its carbon": [0, 0.017, 0, 0, 0, 0, 0], "Ru from the precursor alone, if its residues can form solids, and its carbon graphite, with no barrier": [0, 0.079, 0.54, 6.2, 36, 13, 52], "still_changing_in_the_last_cycle": "50 °C", "C left in broken ligands by its first dose": [12, 14, 12, 13, 13, 12, 12], "at_400_°C_where_the_cycles_give_no_growth": {"left_on_each_nm2": {"C2*": 6.0, "Zn*": 0.56, "CHC*": 0.21, "CH*": 0.15}, "most_limiting_step": "C2H2* → C2H2(g), in the dose and purge of Zn(C2H5)2. Its barrier on the bare face is 3.22 eV. Made ten times faster both ways, it raises the growth a few cycles later from 9.1e-05 to 0.006, the most of 42 tried that pile up no residue. Over the last 20 of 200 more cycles the mean growth is 0.006 with that haste, and 9.1e-05 without."}}, "r²SCAN+rVV10": {"outcomes": {"50 to 275 °C": "the cycles deposit an excess of the co-reactant's metal, with solid C favoured; the co-reactant by itself, from the clean face, goes on depositing its own metal", "300 °C": "the equations couldn't be integrated", "325 to 625 °C": "the cycles deposit an excess of the co-reactant's metal, with solid C favoured; the co-reactant by itself, from the clean face, goes on depositing its own metal", "650 °C": "no growth of Ru, with solid C favoured"}, "°C": [100, 150, 200, 250, 350, 400], "Ru in a cycle": [0, 0, 0, 0, 0, 0], "Zn in a cycle": [31, 3.8, 9.9, 7100, 38000, 120000], "Ru from the precursor alone, with no sink for its carbon": [0, 0, 0.011, 0, 0, 0], "Ru from the precursor alone, if its residues can form solids, and its carbon graphite, with no barrier": [0, 0, 0.25, 0.6, 13, 56], "atoms from Zn(C2H5)2 alone, in one dose after a long exposure of the clean face": [310, 320, 4200, 7100, 38000, 120000], "still_changing_in_the_last_cycle": "100 and 200 to 225 °C", "C left in broken ligands by its first dose": [12, 12, 15, 12, 13, 12]}, "optB88-vdW": {"outcomes": {"50 °C": "no growth of Ru, with solid C favoured; the co-reactant by itself, from the clean face, goes on depositing its own metal", "75 to 650 °C": "no growth of Ru, with solid C favoured"}, "°C": [100, 150, 200, 250, 300, 350, 400], "Ru in a cycle": [0, 0, 0, 0, 0, 0, 0], "Ru from the precursor alone, with no sink for its carbon": [0, 0.0065, 0, 0, 0, 0, 0], "Ru from the precursor alone, if its residues can form solids, and its carbon graphite, with no barrier": [0, 0.017, 0.71, 3.5, 60, 620, 3600], "still_changing_in_the_last_cycle": "50 °C", "C left in broken ligands by its first dose": [12, 15, 9.5, 13, 12, 12, 12], "at_400_°C_where_the_cycles_give_no_growth": {"left_on_each_nm2": {"C2*": 5.9, "C*": 0.15, "CHC*": 0.084}, "most_limiting_step": "C2H2* → C2H2(g), in the dose and purge of Zn(C2H5)2. Its barrier on the bare face is 3.00 eV. Made ten times faster both ways, it raises the growth a few cycles later from 0.0014 to 0.11, the most of 44 tried that pile up no residue. Over the last 20 of 200 more cycles the mean growth is 0.11 with that haste, and 0.0014 without."}}, "RPBE": {"outcomes": {"50 to 650 °C": "no growth of Ru, with solid C favoured"}, "°C": [100, 150, 200, 250, 300, 350, 400], "Ru in a cycle": [0, 0, 0, 0, 0, 0, 0], "Ru from the precursor alone, with no sink for its carbon": [0, 0, 0, 0, 0, 0, 0], "Ru from the precursor alone, if its residues can form solids, and its carbon graphite, with no barrier": [0, 0, 0, 0, 0, 0, 0], "C left in broken ligands by its first dose": [3.2, 3.2, 2.6, 2.3, 1.2, 0.72, 0.45], "at_400_°C_where_the_cycles_give_no_growth": {"left_on_each_nm2": {"C2*": 2.8, "C*": 1.5}}}, "rev-vdW-DF2, if every adsorbate crowds every other": {"50 to 650 °C": "no growth of Ru, with solid C favoured"}}, "one_simulated_cycle": {"about": "Cycle 3 of rev-vdW-DF2's simulation at 400 °C, on each nm². Only the largest amounts are given.", "doses": [{"dose": "Ru(Me-amd)2(CO)2", "gases_given_off_less_taken_up": {"Zn(g)": 0.54, "H2(g)": 0.087, "C2H2(g)": 0.0085}, "left_after_its_purge": {"C2*": 6.1, "CHC*": 0.097, "C*": 0.082, "CH*": 0.067}}, {"dose": "Zn(C2H5)2", "gases_given_off_less_taken_up": {"C2H4(g)": 1400000, "H2(g)": 750000, "Zn(C2H5)2(g)": -730000, "Zn(g)": 730000, "C2H2(g)": 31000, "C2H6(g)": 13000, "CH4(g)": 0.068}, "left_after_its_purge": {"C2*": 6.0, "Zn*": 0.56, "CHC*": 0.21, "CH*": 0.15, "C*": 0.08}}]}, "simulated_window_up_to_400_°C": {"rev-vdW-DF2": "none", "r²SCAN+rVV10": "none", "optB88-vdW": "none", "RPBE": "none", "agreement": "No functional has one.", "rev-vdW-DF2, if every adsorbate crowds every other": "none"}}